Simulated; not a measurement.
{"formula": "YbZn2", "space_group": "Imma", "property": "plasma frequency and Fermi velocity", "method": {"name": "r²SCAN", "program": "The DFT code and BoltzTraP2 26.3.1", "known_error": "In our tests on 28 metals, its plasma frequencies missed the measured ones by 13% in the median and were mostly too high, most of all in the magnets Fe and FeSn, at 1.7 and 2.6 times the measured."}, "notes": ["BoltzTraP2 interpolated the bands from 712 irreducible k-points. The sums over the Fermi surface are at 300 K, without spin–orbit coupling. The plasma frequency is Drude's, unscreened. All electrons are taken to have one mean free path λ, which isn't calculated. Correlations that make electrons heavier are left out.", "The remaining notes are on the crystal's structure and ground state.", "r²SCAN binds trivalent Yb too weakly, by about 0.6 eV for each Yb atom beyond its usual error, and divalent YbCl₂ by 0.4, in our tests against measurement. It also puts Yb's filled 4f levels too high, which narrows the gap of a compound of divalent Yb or closes it."], "caution": "The crystal's structure or ground state is in some doubt; see the notes after the results.", "structure": {"cell": {"a": 4.456, "b": 7.132, "c": 7.4}, "sites": [["Yb", "4e", 0, 0.25, 0.0463], ["Zn", "8h", 0, 0.0558, 0.6646]], "relaxed_in": "r²SCAN", "starting_structure": "a measured one from the Crystallography Open Database"}, "values": {"plasma_frequency_eV": 3.93, "rms_fermi_velocity_1e5_m_per_s": 3.71, "resistivity_times_mean_free_path_1e-16_ohm_m2": 12.6, "lowest_plasma_frequency_eV": 3.43, "highest_plasma_frequency_eV": 4.49, "resistivity_times_mean_free_path_along_best_axis_1e-16_ohm_m2": 10.1, "resistivity_times_mean_free_path_along_worst_axis_1e-16_ohm_m2": 16.3}, "ground_state": {"method": "r²SCAN", "program": "dft", "energy_above_hull_meV_per_atom": 0, "magnetic_order": "none"}, "notes_on_the_results": {"notes": ["The plasma frequency is 4.49 eV along a, 3.78 along b and 3.43 along c, with a root mean square of 3.93. On their own k-mesh, these sums have 0.84 states per eV and atom at the Fermi level.", "The resistivity times λ is 10.1 × 10⁻¹⁶ Ω m² along a, 13.1 along b and 16.3 along c, with a harmonic mean of 12.6.", "The remaining notes are on the crystal's structure and ground state.", "Its volume ends 7% smaller than in the measured structure from which it began, which is beyond the usual error.", "Learned potentials relaxed some other structures of this formula and put them higher, and DFT didn't calculate them, so one may still be lower.", "Spin–orbit coupling takes the ground state's density of states at the Fermi level from 0.85 to 1.41 per eV per atom. So large a change may come from a sharp peak, and is then unreliable."]}, "run_times": {"this_property": ["r²SCAN single point with band energies (6 atoms, 360 k-points, bands at 120 k-points): 22 s on 4 vCPUs (AMD EPYC).", "r²SCAN single point with band energies, 4 runs (6 atoms, 360 k-points): from 11 s (bands at 317 k-points) to 18 s (bands at 712 k-points) on 16 vCPUs (AMD EPYC), summing to 53 s.", "BoltzTraP2, band interpolation and Boltzmann transport, 3 runs (6 atoms, 17 bands): from 14 s (120 irreducible k-points) to 17 s (712 irreducible k-points) on 4 vCPUs (AMD EPYC), summing to 48 s.", "Together these used 19 vCPU-minutes."]}}